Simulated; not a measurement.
{"property": "how strain changes a point defect's energies", "host": "bcc Mo", "formula": "Mo", "defect": "Be on a site of Mo", "symbol": "Be_Mo", "method": "Plane-wave PAW DFT in our DFT code, in a supercell of 128 sites with 6×6×6 k-points, Methfessel–Paxton smearing of 0.2 eV and the defect's own symmetry, at 0 K and without vibrations, dispersion or spin–orbit coupling. It started on that site and was rattled and relaxed, and no other site was searched. PBEsol relaxed the atoms to 0.005 eV/Å without strain, and to 0.01 at each strain of the series. r²SCAN and RPBE each moved the atoms again, without strain. Each method has its own lattice and elastic constants, and its cutoff's middle is 390 eV in PBEsol, 450 eV in r²SCAN and 390 eV in RPBE. Each relaxed cell was searched for lower electronic states of that symmetry. A strained one starts from the unstrained structure and magnetic order, so another form may come lower under strain. Dipoles come from the stress less the perfect supercell's, averaged over the defect's own symmetry.", "known_error": "On about 4×4×4 k-points the main method (PBEsol, or RPBE in Fe, Co and Ni) missed 63 measured volumes of solutes and vacancies in elemental metals by just over 25% of their mean size on average, with every clear sign right, which narrowly fails a mark that was set beforehand. It was worst in iron and for both vacancies that were checked, whose contractions came out about twice the measured ones. No compound was checked. The series' departures from straight lines depend on the k-mesh, and are unsure.", "definitions": "Strain and stress are positive in tension. The conventional cell's a lies along x and its b in the plane of x and y, and tensors are listed as xx, yy, zz, yz, xz and xy. The elastic dipole is minus the formation energy's slope in the strain, with the atoms' chemical potentials fixed. The relaxation volume is that energy's slope in the pressure, where 1 Å³ is 6.24 meV/GPa. It's the crystal's change of volume at a fixed number of sites. An atom's listed neighbours are only its nearest, and may leave out bonds that are over about a tenth longer. Under biaxial strain the crystal is a film on the named plane with a free face, and under uniaxial stress a bar along the named direction with free sides, both by linear elasticity.", "notes": [], "host_crystal": {"space_group": "Im-3m", "a_b_c_Å": {"PBEsol": [3.13, 3.13, 3.13], "r²SCAN": [3.151, 3.151, 3.151], "RPBE": [3.175, 3.175, 3.175]}, "volume_per_atom_Å3": {"PBEsol": 15.33, "r²SCAN": 15.64, "RPBE": 16.0}, "bulk_modulus_GPa": {"PBEsol": 280, "r²SCAN": 272, "RPBE": 249}, "elastic_constants_in_PBEsol_GPa": {"C11": 498, "C12": 171, "C44": 106}}, "structure_in_PBEsol": {"point_group_within_0.04_Å": "m-3m", "in_words": "One Be has 8 Mo at 2.71 Å, and lies on a site of Mo, which in the perfect crystal has 8 neighbours at a mean 2.71 Å.", "nearest_atoms_Å": ["Be 0.00 0.00 0.00", "Mo 1.56 1.56 -1.56", "Mo -1.56 -1.56 1.56", "Mo -1.56 -1.56 -1.56", "Mo -1.56 1.56 -1.56", "Mo 1.56 1.56 1.56", "Mo 1.56 -1.56 -1.56", "Mo 1.56 -1.56 1.56", "Mo -1.56 1.56 1.56"]}, "Bader_charges_and_volumes_in_PBEsol": "Be +0.72 e and 6.5 Å³", "elastic_dipole_eV": {"PBEsol": [-8.5, -8.5, -8.5, 0.0, 0.0, 0.0], "r²SCAN": [-8.5, -8.5, -8.5, 0.0, 0.0, 0.0], "RPBE": [-7.9, -7.9, -7.9, 0.0, 0.0, 0.0]}, "relaxation_volume_Å3": {"PBEsol": -4.9, "r²SCAN": -5.0, "RPBE": -5.1}, "slopes_of_the_formation_energy": {"meV_per_%_of_biaxial_strain": {"(1 1 0)": {"PBEsol": 93, "r²SCAN": 95, "RPBE": 87}}, "meV_per_%_of_strain_under_uniaxial_stress": {"[1 0 0]": {"PBEsol": 42, "r²SCAN": 43, "RPBE": 39}}}, "agreement_of_the_methods": "Each of the defect's volumes and slopes has 3 methods. Of the 3 that aren't close to zero, they agree on every sign, and their range is a median 8% of the largest size. With PBEsol in VASP at 600 eV, on the same lattice, elastic constants and k-points, the relaxation volume of the defect is -4.9 Å³ against -4.9, which differs by 0% of the host's volume per atom. Its dipole's components change by up to 0.0 eV and its principal values by 0.0, of at most 8.5.", "series_in_PBEsol": {"hydrostatic_pressure": {"volume_change_%": [-1.5, 0.0, 1.5], "pressure_GPa": [4.34, 0.0, -4.06], "defect": {"change_in_formation_energy_meV": [-134, 0, 122], "mean_distance_from_Be_to_its_8_nearest_Mo_Å": [2.693, 2.709, 2.725]}}, "biaxial_strain_on_(1 1 0)": {"strain_%": [-2.0, -1.0, 0.0, 1.0, 2.0], "stress_GPa": [-10.17, -4.84, 0.0, 4.36, 8.28], "volume_change_per_unit_strain": 1.09, "defect": {"change_in_formation_energy_meV": [-222, -101, 0, 86, 156], "mean_distance_from_Be_to_its_8_nearest_Mo_Å": [2.685, 2.697, 2.709, 2.721, 2.732]}}, "uniaxial_stress_along_[1 0 0]": {"strain_%": [-1.0, 0.0, 1.0], "stress_GPa": [-4.2, 0.0, 4.0], "volume_change_per_unit_strain": 0.49, "defect": {"change_in_formation_energy_meV": [-48, 0, 35], "mean_distance_from_Be_to_its_8_nearest_Mo_Å": [2.704, 2.709, 2.714]}}}, "run_times": ["PBEsol relaxation, in our DFT code (128 atoms): 85 s on 32 vCPUs (AMD EPYC).", "PBEsol relaxation and search for lower states of the perfect supercell, in our DFT code (128 atoms): 113 s on 32 vCPUs (AMD EPYC).", "PBEsol relaxation and search for lower states, in our DFT code (128 atoms): 728 s on 32 vCPUs (AMD EPYC).", "PBEsol relaxations and searches for lower states under strain of the perfect supercell, in our DFT code, 3 runs (128 atoms): 189 to 1,262 s each on 32 vCPUs (AMD EPYC).", "PBEsol relaxations and searches for lower states under strain, in our DFT code, 3 runs (128 atoms): 1,031 to 3,693 s each on 32 vCPUs (AMD EPYC).", "r²SCAN relaxation and search for lower states of the perfect supercell, in our DFT code (128 atoms): 97 s on 32 vCPUs (AMD EPYC).", "r²SCAN relaxation and search for lower states, in our DFT code (128 atoms): 714 s on 32 vCPUs (AMD EPYC).", "RPBE relaxation and search for lower states of the perfect supercell, in our DFT code (128 atoms): 63 s on 32 vCPUs (AMD EPYC).", "RPBE relaxation and search for lower states, in our DFT code (128 atoms): 375 s on 32 vCPUs (AMD EPYC)."]}